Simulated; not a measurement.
{"kind": "a ferroelectric domain wall's energy and its barrier to moving", "material": "HfO₂", "phase": "the polar orthorhombic phase (Pca2₁), with its long axis a, its polar and spacer layers of oxygen stacked along b, and its polar axis c. Its non-polar parent is taken as the cubic fluorite", "condition": "on its own relaxed lattice", "wall": "180° wall on (010), with the tetragonal pattern reversed and the polar layers in register, which is locally Pbca", "domains": "B is A under the operation (a,b,−c) about a cation's site of the cubic fluorite. The tetragonal pattern is the oxygen columns' alternating shift along a.", "route": "As the wall moves, the threefold oxygens pass through the cations' plane, into the next tetrahedron along c. A layer that is half switched shears towards the monoclinic phase, and isn't counted as a form of this wall.", "method": "Plane-wave PAW DFT at 0 K, with no applied field and no zero-point energy, in our DFT code, whose builds are named with the runs below. The main method is r²SCAN+rVV10, on whose forces the structures were relaxed. The periodic cell has 132 sites and two walls, and is 55 Å long. Its first two vectors are the single domain's, and its third was free. The two domains were joined at a plane and relaxed, from 1 start. The learned potential PET-MAD then relaxed 15 shaken or shifted copies of one wall, and found no other low form that passed our tests, which bar a sheared one. The step is a climbing elastic band of 9 images, on which one wall moves by 5.02 Å to its next like place, everywhere at once. PET-MAD relaxed 4 starting paths, and DFT 2 of them, with steps that the potential proposed. The barrier counts from the wall's own form, and a band can pass a monoclinic layer that lies lower than its images show. For those starts and steps, a rough term for long-range electric fields was added to the potential. All that was done again in r²SCAN and PBEsol, each from its own relaxed crystal. The values in LDA and HSE06 are single points on the main method's structures, stretched to each one's own lattice, which tend to agree better than separate relaxations would. Our DFT code's energies are on a 4×4×1 k-mesh through Γ, where the relaxations had it shifted, at a cutoff of 540 eV (510 in HSE06). Its search for lower electronic states was on for each of those points, which were closed shells, without spin. A real wall moves far more easily, by small nuclei and with the help of heat.", "numerical_checks": "In a few early wurtzites and PbTiO₃, VASP's wall energies and barriers on the same structures lay within 3% of these. In 19 walls a search three times as wide changed no energy by over 0.1%, and lowered no barrier by over 3.4 mJ/m² (7%). In short cells of 17 wurtzites and PbTiO₃ the RPA's wall energies lay 3 to 14% over r²SCAN's, and its barriers within 9%. In AgI, CuI and CuBr its energies were 25 to 290% higher, and its barriers up to 41%. In nine fluorites its energies lay within 3%, but for the Pbca wall's, which were about 10 mJ/m² (35 to 71%) lower, and its barriers were up to 54% higher. In longer cells GaN's values moved by under 1%, and the energy and barrier of PbTiO₃'s 90° wall by 1.5 and 11%.", "series": ["Domain walls in HfO₂, on its own relaxed lattice, changing the wall", "The 180° wall on (010), with the tetragonal pattern reversed and the polar layers in register, which is locally Pbca, moving so that the threefold oxygens pass through the cations' plane, into the next tetrahedron along c, in bulk HfO₂ that is strained across its polar axis, changing the biaxial strain", "The 180° wall on (010), with the tetragonal pattern reversed and the polar layers in register, which is locally Pbca, moving so that the threefold oxygens pass through the cations' plane, into the next tetrahedron along c, in bulk HfO₂ that is strained across its polar axis, changing the strain along a", "The 180° wall on (010), with the tetragonal pattern reversed and the polar layers in register, which is locally Pbca, moving so that the threefold oxygens pass through the cations' plane, into the next tetrahedron along c, in bulk HfO₂ that is strained across its polar axis, changing the strain along b", "The 180° wall on (010), with the tetragonal pattern reversed and the polar layers in register, which is locally Pbca, moving so that the threefold oxygens pass through the cations' plane, into the next tetrahedron along c, in crystals of the fluorite family on their own lattices, changing the crystal"], "lab_check": "No measured wall energy, barrier or binding energy was found for HfO₂ or ZrO₂, so these values are unchecked. Of the first twelve 180° walls calculated in Hf₀.₅Zr₀.₅O₂, the main method's lowest is the one that is locally Pbca, which is the one that has been imaged (PMC8814215). That is a weak test, since earlier calculations agree. A preprint's line scans find more La at two of HfO₂'s walls than in the domains (arXiv:2603.15041), and our mark, set beforehand, was that La paired with a vacancy binds by over 0.05 eV at more than half of the walls. It does so at four of the six that were calculated, one of them by only 0.07 eV, and the other two give no binding, since the vacancy hops. That too is weak, as it tests only a sign, and our rule for telling a hop was settled after those runs.", "wall_energy_mJ_per_m2": {"r²SCAN+rVV10": -38.5, "r²SCAN": -27.4, "PBEsol": -31.4, "LDA": -39.1, "HSE06": -20.8}, "barrier_to_one_step_mJ_per_m2": {"r²SCAN+rVV10": 235.3, "r²SCAN": 245.9, "PBEsol": 231.5, "LDA": 244.8, "HSE06": 266.7}, "agreement": "The methods agree on the sign of the wall's energy, and span 47% of the largest value. The methods agree on the sign of the barrier, and span 13% of the largest value.", "frame": "The wall lies in the xy plane, with the domain A above it and B below, and a step moves it upwards, so that B grows. From the non-polar parent, A's cations are shifted against its anions towards +x, and B's towards −x, and at a 90° wall both towards +z as well. A row is a line of atoms along x.", "in_r²SCAN+rVV10": {"single_domain": {"lattice_Å": {"a": 5.231, "b": 5.018, "c": 5.043}, "change_of_polarisation_as_the_wall_passes_by_Berry_phases_µC_per_cm2": 136.1}, "expansion_across_the_wall_pm": -3, "offset_of_A's_cation_lattice_from_B's_along_x_and_y_pm": [-9, 0], "rows_across_the_wall": {"columns": "element, height above the wall (Å), shift along x (Å) from the middle of its four cations in the cubic parent", "rows": ["O -7.5 0.575", "O -7.5 0.577", "O -5.0 0.000", "O -5.0 -0.001", "O -2.5 0.600", "O -2.5 0.611", "O 0.0 0.015", "O 0.0 -0.015", "O 2.5 -0.611", "O 2.5 -0.600", "O 5.0 0.001", "O 5.0 0.000", "O 7.5 -0.577", "O 7.5 -0.575"]}, "bonds_and_charges": {"about": "An ion's neighbours are the counter-ions within 1.27 times the mean of its three shortest bonds.", "in_a_domain": {"O": {"least_and_most_Bader_charge": [-1.37, -1.36]}, "Hf": {"ions_by_number_of_neighbours": {"7": 4}, "shortest_mean_longest_bond_Å": [2.028, 2.143, 2.226], "least_and_most_Bader_charge": [2.73, 2.73]}}, "within_2.9_Å_of_the_wall": {"O": {"least_and_most_Bader_charge": [-1.37, -1.36]}, "Hf": {"ions_by_number_of_neighbours": {"7": 4}, "shortest_mean_longest_bond_Å": [2.029, 2.142, 2.21], "least_and_most_Bader_charge": [2.73, 2.73]}}, "the_same_at_the_top_of_the_step": {"Hf": {"ions_by_number_of_neighbours": {"6": 2, "7": 4}, "shortest_mean_longest_bond_Å": [2.004, 2.132, 2.217], "least_and_most_Bader_charge": [2.72, 2.73]}, "O": {"least_and_most_Bader_charge": [-1.37, -1.36]}}}, "step": {"wall's_area_in_the_cell_Å2": 26.4, "images'_energies_meV": [0, 10, 37, 221, 387, 33, 387, 212, 42, 9, 0], "share_of_the_step's_dipole_by_formal_charges": [0.0, 0.01, 0.02, 0.13, 0.27, 0.5, 0.73, 0.88, 0.97, 0.99, 1.0], "furthest_move": "O, by 1.21 Å", "order": "The cell's 2 moving rows go partly out of step."}}, "in_r²SCAN": {"lattice_Å": {"a": 5.246, "b": 5.03, "c": 5.059}, "change_of_polarisation_as_the_wall_passes_by_Berry_phases_µC_per_cm2": 138.7}, "in_PBEsol": {"lattice_Å": {"a": 5.228, "b": 5.018, "c": 5.042}, "change_of_polarisation_as_the_wall_passes_by_Berry_phases_µC_per_cm2": 135.6}, "band_edges": {"about": "On the k-mesh, with the potentials lined up in the middles of the domains.", "r²SCAN+rVV10": {"gap_of_a_single_domain_eV": 4.982, "gap_of_the_cell_with_walls_eV": 4.893, "shifts_of_its_valence_and_conduction_edges_eV": [-0.01, -0.1]}, "HSE06": {"gap_of_a_single_domain_eV": 6.115, "gap_of_the_cell_with_walls_eV": 6.024, "shifts_of_its_valence_and_conduction_edges_eV": [-0.01, -0.1]}}, "structure_in_r²SCAN+rVV10": {"about": "The atoms within 5.5 Å of the plane where the domains were joined, in Å.", "cell": [[5.043, 0.0, 0.0], [0.0, 5.231, 0.0], [0.0, 0.0, 55.132]], "atoms": ["O 1.307 1.382 -4.797", "O 3.828 1.233 -4.797", "O 1.306 4.000 -5.215", "O 3.828 3.846 -5.215", "Hf 0.048 2.790 -3.842", "Hf 2.570 -0.175 -3.842", "O -0.624 1.948 -2.114", "O 1.898 0.667 -2.114", "O -0.613 4.562 -2.884", "O 1.909 3.284 -2.884", "Hf 0.027 0.180 -1.155", "Hf 2.548 2.436 -1.155", "O 1.278 1.367 0.225", "O 3.800 1.248 0.225", "O 1.249 3.864 -0.228", "O 3.771 3.983 -0.228", "Hf -0.021 2.795 1.151", "Hf 2.501 -0.180 1.152", "O 0.619 1.946 2.881", "O 3.140 0.669 2.881", "O 0.629 4.564 2.110", "O 3.151 3.282 2.110", "Hf -0.042 0.174 3.839", "Hf 2.479 2.441 3.839", "O 1.222 1.231 5.211", "O 3.743 1.385 5.211", "O 1.221 3.849 4.794", "O 3.742 3.998 4.794"]}, "run_times": ["r²SCAN+rVV10 relaxation of the unit cell in our DFT code, with starts or steps proposed by the learned potential PET-MAD, and its Berry phases (12 atoms): 73 s on 8 vCPUs (AMD EPYC).", "r²SCAN+rVV10 relaxations and elastic bands of a clean wall in our DFT code, with starts or steps proposed by the learned potential PET-MAD (132 atoms): 8,598 s on 16 vCPUs (AMD EPYC).", "r²SCAN+rVV10 single points in our DFT code, with a search for lower electronic states (132 atoms): 1,104 s on 16 vCPUs (AMD EPYC).", "LDA relaxation of the unit cell in our DFT code, with starts or steps proposed by the learned potential PET-MAD, and its Berry phases (12 atoms): 55 s on 8 vCPUs (AMD EPYC).", "LDA single points in our DFT code, with a search for lower electronic states (132 atoms): 316 s on 16 vCPUs (AMD EPYC).", "HSE06 relaxation of the unit cell in our DFT code, with starts or steps proposed by the learned potential PET-MAD (12 atoms): 63 s on 8 vCPUs (AMD EPYC).", "HSE06 single points in our DFT code, with a search for lower electronic states (132 atoms): 152 s on one H200.", "r²SCAN relaxation of the unit cell in our DFT code, with starts or steps proposed by the learned potential PET-MAD, and its Berry phases (12 atoms): 61 s on 8 vCPUs (AMD EPYC).", "r²SCAN relaxations and elastic bands of a clean wall in our DFT code, with starts or steps proposed by the learned potential PET-MAD (132 atoms): 4,218 s on 16 vCPUs (AMD EPYC).", "r²SCAN single points in our DFT code, with a search for lower electronic states (132 atoms): 1,273 s on 16 vCPUs (AMD EPYC).", "PBEsol relaxation of the unit cell in our DFT code, with starts or steps proposed by the learned potential PET-MAD, and its Berry phases (12 atoms): 63 s on 8 vCPUs (AMD EPYC).", "PBEsol relaxations and elastic bands of a clean wall in our DFT code, with starts or steps proposed by the learned potential PET-MAD (132 atoms): 6,473 s on 16 vCPUs (AMD EPYC).", "PBEsol single points in our DFT code, with a search for lower electronic states (132 atoms): 366 s on 16 vCPUs (AMD EPYC)."]}